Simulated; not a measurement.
{"formula": "Ca2CoNbO6", "space_group": "P2_1/m", "property": "orbital make-up of the electronic states", "method": {"name": "r²SCAN+U (U = 2.3 eV on Co), with Löwdin's projections of the states", "program": "our DFT code", "known_error": "In our tests on eleven compounds of Cr to Ni, VASP's U, which acts on other orbitals than our DFT code's, gave the d states 1 to 9 points more of the valence edge, in one made the lowest empty state another band's, and moved the d states' centre up by up to 0.4 eV and the anion's p down by up to 0.6 in the five where those were compared, while another choice of orbitals often changes a share by 10 to 60% of itself."}, "notes": ["Our DFT code projects the states on free atoms' orbitals, made orthogonal by Löwdin's method, and our own script averages over energy, so counts and shares are approximate.", "A shell's centre is the mean energy of the middle 80% of its filled states, over all its element's atoms, and its marks are the means around their 10% and 90% points. Its count includes its share of the bonds, so a formally empty shell has one too.", "What a shell has below the lowest energy that is counted, as in the 2s bands of N, O and F, is left out, so its count can be short.", "Energies are from the valence-band top, and states are counted down to −12 eV. A shell may have gaps between its marks, so its centre is a mean and needn't be a level. Weight in a distant band can pull a mark far out, and the centre too.", "The U lowers the filled states of the shell that it acts on and raises the empty ones, so these figures depend on its size.", "The shares of the highest filled and the lowest empty state are means over any states that are degenerate with them. Those within 0.3 eV can differ, since a flatter band nearby can outweigh that state.", "The rest of the states lies in shells that aren't named, such as most elements' outer s, or in no orbital, as between the atoms. Most metals' empty p shells aren't projected on, so their neighbours' counts and shares take in part of that weight.", "The empty d shell of Ca is projected on for the shares, and not for the counts.", "The d shell of Ca is wide enough to take in part of the neighbours' states, so its weight in the filled states can be too high.", "The remaining notes are on the crystal's structure and ground state.", "In our tests on oxides, the gap in r²SCAN with a U missed measured ones by 0.5 eV on average, and was about as often too wide as too narrow.", "r²SCAN+U can choose the wrong magnetic order, or give one to a crystal that really has none."], "caution": "The crystal's structure or ground state is in some doubt; see the notes after the results.", "values": {"filled_shells": {"Co 3d": {"electrons_per_atom": 6.8, "centre_eV": -4.62, "lower_mark_eV": -6.3, "upper_mark_eV": -1.1}, "Nb 4d": {"electrons_per_atom": 2.6, "centre_eV": -3.98, "lower_mark_eV": -5.4, "upper_mark_eV": -2.0}, "O 2p": {"electrons_per_atom": 5.1, "centre_eV": -2.32, "lower_mark_eV": -4.7, "upper_mark_eV": -0.7}}, "shares_within_0.3_eV_of_the_valence_band_top_percent": {"O 2p": 79, "Co 3d": 15, "Ca 3d": 1, "Nb 4d": 1, "the rest": 3}, "shares_within_0.3_eV_of_the_conduction_band_bottom_percent": {"Co 3d": 83, "O 2p": 13, "Nb 4d": 2, "Ca 3d": 1, "the rest": 1}, "shares_of_the_highest_filled_state_percent": {"O 2p": 80, "Co 3d": 14, "Ca 3d": 1, "Nb 4d": 1, "the rest": 3}, "shares_of_the_lowest_empty_state_percent": {"Co 3d": 82, "O 2p": 11, "Nb 4d": 5, "Ca 3d": 1, "the rest": 1}}, "structure": {"cell": {"a": 5.434, "b": 7.622, "c": 5.605, "beta": 90.24}, "sites": [["Ca", "2e", 0.014, 0.25, 0.4367], ["Ca", "2e", 0.4875, 0.25, 0.9561], ["Co", "2a", 0, 0, 0], ["Nb", "2d", 0.5, 0, 0.5], ["O", "2e", 0.5975, 0.25, 0.531], ["O", "2e", 0.9186, 0.25, 0.0206], ["O", "4f", 0.2102, 0.0456, 0.6995], ["O", "4f", 0.3023, 0.0493, 0.2119]], "relaxed_in": "r²SCAN+U (U = 2.3 eV on Co)", "starting_structure": "a calculated one from the Open Quantum Materials Database"}, "ground_state": {"method": "r²SCAN+U", "program": "our DFT code", "energy_above_hull_meV_per_atom": 39, "magnetic_order": "antiferromagnetic", "kind_of_order_is_decided_in_this_method": false}, "notes_on_the_results": {"notes": ["The remaining notes are on the crystal's structure and ground state.", "The electrons with a U may settle in several states, and this is the lowest that a search found in this cell."]}, "run_times": {"this_property": ["Our DFT code, r²SCAN+U single point with density of states, 2 runs (40 atoms, 60 k-points, 400-point k-mesh for the density of states, spin-polarised): 2.7 to 3.4 min each on 16 vCPUs (AMD EPYC).", "Of these, the runs added for the analysis of the shells (methods run: r²SCAN+U) used 43 vCPU-minutes.", "Of these, the runs added for the analysis of the band edges (methods run: r²SCAN+U) used 54 vCPU-minutes.", "A calculation may also rest on runs that weren't added for it."]}}